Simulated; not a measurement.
{"formula": "Ti2Ta2VB6", "space_group": "Cmmm", "property": "electric field gradients and quadrupole couplings", "method": {"name": "r²SCAN", "program": "dft", "known_error": "In our tests on 74 crystals, 83 quadrupole couplings of various elements lay typically 10% from the measured ones, and within 25% four times in five, though small ones can be far off."}, "notes": ["The gradients are for atoms at rest. Vzz is the tensor's principal value of largest size. A coupling is the size of eQVzz/h, for the isotope's tabulated quadrupole moment Q (Stone, IAEA, INDC(NDS)-0833, 2021). A site's number counts its element's sites in the structure's order.", "Spin–orbit coupling is left out, which can move the gradients at and beside Ta. In our tests it moved some heavy elements' by next to nothing, and Bi's in Bi₂Se₃ by over half."], "caution": "Some of these results are doubtful; see the notes after them.", "values": {"sites": {"Ti": {"Vzz_1e21_V_per_m2": -1.35, "asymmetry": 0.38, "isotope": "49Ti", "quadrupole_coupling_size_MHz": 8.06, "highest_NQR_line_MHz": 1.7}, "Ta": {"Vzz_1e21_V_per_m2": -7.92, "asymmetry": 0.5, "isotope": "181Ta", "quadrupole_coupling_size_MHz": 607, "highest_NQR_line_MHz": 127}, "V": {"Vzz_1e21_V_per_m2": -4.6, "asymmetry": 0.81, "isotope": "51V", "quadrupole_coupling_size_MHz": 5.78, "highest_NQR_line_MHz": 1.15}, "B1": {"Vzz_1e21_V_per_m2": -0.33, "asymmetry": 0.13, "Vzz_axis": "along c", "isotope": "11B", "quadrupole_coupling_size_MHz": 0.321, "highest_NQR_line_MHz": 0.161}, "B2": {"Vzz_1e21_V_per_m2": -0.21, "asymmetry": 0.31, "Vzz_axis": "along a", "isotope": "11B", "quadrupole_coupling_size_MHz": 0.207, "highest_NQR_line_MHz": 0.105}, "B3": {"Vzz_1e21_V_per_m2": -0.54, "asymmetry": 0.41, "Vzz_axis": "along b (towards a neighbouring B)", "isotope": "11B", "quadrupole_coupling_size_MHz": 0.525, "highest_NQR_line_MHz": 0.27}}}, "structure": {"cell": {"a": 3.061, "b": 22.33, "c": 3.221}, "sites": [["Ti", "4i", 0, 0.3887, 0], ["Ta", "4j", 0, 0.1921, 0.5], ["V", "2a", 0, 0, 0], ["B", "4i", 0, 0.2725, 0], ["B", "4j", 0, 0.0791, 0.5], ["B", "4j", 0, 0.4616, 0.5]], "relaxed_in": "r²SCAN", "starting_structure": "a calculated one from the Open Quantum Materials Database"}, "ground_state": {"method": "r²SCAN", "program": "dft", "energy_above_hull_meV_per_atom": 83, "magnetic_order": "none"}, "notes_on_the_results": {"notes": ["By Löwdin's projections, B1's p orbital along the axis of Vzz holds 0.95 electrons, and the two across it 0.88 each on average; B2's p orbital along the axis of Vzz holds 0.86 electrons, and the two across it 0.94 each on average; B3's p orbital along the axis of Vzz holds 0.90 electrons, and the two across it 0.89 each on average. These counts move charge from anions to cations, so they compare only between sites with like neighbours, and to about 0.03 electron. In our tests an imbalance of under 0.2 electron followed the gradient poorly.", "At Ti, Ta and V, a coarser mesh of k-points may change the gradient by up to a quarter, or by 0.04 × 10²¹ V/m² where it is small.", "Where the asymmetry is near 1, Vzz's sign and axis say little."]}, "run_times": {"this_property": ["r²SCAN single point with electric field gradients, 2 runs (11 atoms): 6 s (960 k-points) and 8 s (2,340 k-points) on 16 vCPUs (AMD EPYC).", "r²SCAN single point (11 atoms, 960 k-points): 7 s on 16 vCPUs (AMD EPYC).", "Together these used 5.6 vCPU-minutes."]}}